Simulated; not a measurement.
{"formula": "InSb3S6", "space_group": "P2_1/m", "property": "band gap", "method": {"name": "HSE06, without phonons or spin–orbit coupling, but for the values that name the coupling", "program": "dft", "known_error": "In our tests on 150 semiconductors to which it gave 1 to 4 eV, HSE06 missed the measured gap by 0.3 eV on average, and was up to about 1 eV too narrow in ionic ones."}, "notes": ["HSE06's band edges were sought on its k-mesh, at points where the ground state's bands lie at or near their edges, and where its own levels pointed to a narrower gap. So a place that symmetry doesn't fix is usually taken from those bands, and is only rough.", "The change that spin–orbit coupling makes to the gap is from HSE06 made self-consistent with it.", "Coordinates of k are in the reciprocal axes of the conventional cell."], "values": {"band_gap_eV": 1.76, "gap_type": "indirect", "valence_top_at": "near k = (0, 0.19, 0.45)", "conduction_bottom_at": "zone-boundary point k = (0.5, 0, −0.5)", "least_direct_gap_eV": 1.92, "least_direct_gap_at": "near k = (0.17, 0, −0.28)", "band_gap_with_spin_orbit_eV": 1.73, "least_direct_gap_with_spin_orbit_eV": 1.88}, "structure": {"cell": {"a": 12.281, "b": 3.746, "c": 12.401, "beta": 104.09}, "sites": [["In", "2e", 0.055, 0.25, 0.2737], ["Sb", "2e", 0.2428, 0.25, 0.5917], ["Sb", "2e", 0.5589, 0.25, 0.1437], ["Sb", "2e", 0.8386, 0.25, 0.9449], ["S", "2e", 0.0228, 0.25, 0.8869], ["S", "2e", 0.2344, 0.25, 0.1989], ["S", "2e", 0.2786, 0.25, 0.8033], ["S", "2e", 0.5981, 0.25, 0.9575], ["S", "2e", 0.6254, 0.25, 0.4225], ["S", "2e", 0.9477, 0.25, 0.5994]], "relaxed_in": "r²SCAN+rVV10", "starting_structure": "a calculated one from the Alexandria database"}, "ground_state": {"method": "r²SCAN+rVV10", "program": "dft", "energy_above_hull_meV_per_atom": 104, "band_gap_eV": 1.3, "band_gap_with_spin_orbit_eV": 1.27, "magnetic_order": "none"}, "run_times": {"this_property": ["HSE06 single point with band energies (20 atoms, 36 k-points, bands at 4 k-points): 41 s on 32 vCPUs (AMD EPYC).", "HSE06 single point with band energies (20 atoms, 15 k-points, bands at 3 k-points): 30 s on 16 vCPUs (AMD EPYC).", "HSE06+SOC single point with band energies (20 atoms, 15 k-points, bands at 3 k-points): 9.8 min on 8 vCPUs (AMD EPYC).", "Together these used 1.8 vCPU-hours."]}}